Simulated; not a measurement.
{"formula": "ScTaVO6", "space_group": "P4_2nm", "property": "refractive index and optical absorption", "method": {"name": "r²SCAN+U by independent particles, moved to HSE06's gap, without excitons, local fields, phonons or spin–orbit coupling", "program": "dft", "known_error": "We have no test on magnets, and in our tests on 54 other crystals with direct gaps over 1.2 eV, it missed the refractive index measured below the gap by 3% on average."}, "notes": ["The onsets share the error of HSE06's gap. In our tests on seven magnetic oxides of Ti or V, HSE06's gap was 0.9 to 2.2 eV wider than the measured one.", "Coordinates of k are in the reciprocal axes of the conventional cell.", "The remaining notes are on the crystal's structure and ground state.", "r²SCAN+U can choose the wrong magnetic order, or give one to a crystal that really has none.", "A U can give moments to a compound with one d electron that really has none, as it does the metal SrVO₃, and VO₂, whose ions really pair."], "caution": "Some of these results are doubtful; see the notes after them.", "values": {"refractive_index_at_long_wavelengths": 2.25, "electronic_permittivity": 5.08, "refractive_index_at_589_nm": 2.35, "refractive_index_at_589_nm_by_polarisation": {"across c": 2.34, "along c": 2.36}, "birefringence_at_long_wavelengths": 0.025, "birefringence_at_589_nm": 0.013, "abbe_number": 15, "onset_of_direct_absorption_at_1_per_μm_eV": 2.82, "onset_above_band_gap_eV": 0.04, "onset_of_direct_absorption_at_10_per_μm_eV": 4.07, "direct_absorption_at_589_nm_per_μm": 0, "efficiency_of_an_ideal_solar_cell_0.5_μm_thick_by_direct_absorption_percent": 6.1}, "structure": {"cell": {"a": 4.66, "c": 9.236}, "sites": [["Sc", "2a", 0, 0, 0], ["Ta", "2a", 0, 0, 0.3382], ["V", "2a", 0, 0, 0.6698], ["O", "4c", 0.1871, 0.1871, 0.5052], ["O", "4c", 0.201, 0.201, 0.8274], ["O", "4c", 0.2107, 0.2107, 0.1803]], "relaxed_in": "r²SCAN+U (U = 1 eV on V)", "starting_structure": "a calculated one from the Alexandria database"}, "ground_state": {"method": "r²SCAN+U", "program": "dft", "energy_above_hull_meV_per_atom": 50, "magnetic_order": "ferromagnetic"}, "notes_on_the_results": {"notes": ["Every transition is moved up by 1.58 eV, which makes the least direct gap 2.79 eV, as in HSE06. That is also its band gap, to within 0.02 eV.", "The transition across r²SCAN+U's least direct gap, at a point near k = (0.21, 0.21, 0), is weak: its Kane energy 2|p|²/m is 0.03 eV, as a mean over polarisations (0.04 across c and 0.00 along c). The first transition at that point whose mean Kane energy is 1 eV or more lies 2.61 eV higher.", "The polarisations' onsets lie close together: their spread, from where one reaches 1 per μm to where all do, is 0.05 eV.", "Up to 10 eV, the mean ε₂, smoothed, has peaks of 0.74 at 3.1 eV, 4.4 at 4.7 eV, 5.0 at 5.4 eV and 6.8 at 7.3 eV.", "Sunlight (AM1.5G) offers 3.2 mA/cm² above the band gap of 2.78 eV, of which a film 500 nm thick on a mirror, with no reflection at its front, absorbs 2.7. With only the radiative loss of a perfect absorber with that gap, a film's efficiency would be 6.1%. That is as uncertain as the absorption near the edge.", "The shift exceeds the gap that it corrects, so the strength of the absorption near the edge is uncertain. Where that absorption is strong, the index is uncertain too, even at long wavelengths. In a magnet one shift for all transitions is crude, and those within an ion's own shell, which colour many such crystals, are missing."]}, "run_times": {"this_property": ["HSE06 single point with band energies (18 atoms, 75 k-points, bands at 9 k-points, spin-polarised): 90 s on 16 vCPUs (AMD EPYC).", "r²SCAN+U single point with independent-particle optics, 2 runs (18 atoms, 256 k-points, spin-polarised): 56 s (1 k-point for the optics, 53 empty bands) and 6.8 min (78 empty bands) on 16 vCPUs (AMD EPYC).", "Together these used 2.5 vCPU-hours."]}}